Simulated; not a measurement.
{"formula": "Sn2P2Se6", "space_group": "P2_1/c", "property": "electronic permittivity and Born charges", "method": {"name": "HSE06 perturbation theory, with the ions held, on the structure from r²SCAN+rVV10", "program": "dft", "known_error": "In our tests of HSE06 on 19 crystals without moments, the electronic permittivity was typically 2% from the measured one, and at worst 35% too low."}, "notes": ["Those differ slightly, which adds to the error of any difference between the runs, and can by itself fail a check.", "The indices and the reflectance, at normal incidence, hold well below the gap and above the vibrations, and the polarisability is by Clausius and Mossotti's relation. A single permittivity is a mean over directions, and the single index and the reflectance follow from the mean electronic permittivity. The principal indices are listed lowest first, and the birefringence is their spread.", "Tensors have x along a and y in the plane of a and b, and a Born tensor is that of the atom at its site's listed position, with a row for each direction of the field. An element's sites are numbered in the structure's order.", "The structure's stability wasn't tested in HSE06.", "The values leave out spin–orbit coupling.", "The remaining notes are on the crystal's structure and ground state.", "The gap in r²SCAN+rVV10 is typically 20 to 30% too narrow, by our tests."], "caution": "Some of these results are doubtful; see the notes after them.", "values": {"electronic_permittivity": 9.4, "refractive_index": 3.07, "principal_refractive_indices": [2.973, 3.057, 3.164], "birefringence": 0.191, "reflectance_below_the_gap": 0.258, "electronic_polarisability_Å3_per_formula_unit": 45.5, "electronic_permittivity_tensor": [[10.0, 0, 0.03], [0, 8.84, 0], [0.03, 0, 9.35]], "born_charges_e": [{"site": "Sn", "mean": 4.18, "tensor": [[4.54, 0.02, -0.38], [-0.14, 3.9, -0.43], [-0.27, -0.92, 4.09]]}, {"site": "P", "mean": 1.74, "tensor": [[2.41, -0.93, -0.08], [-1.06, 1.1, -0.82], [-0.1, 0.03, 1.71]]}, {"site": "Se1", "mean": -1.84, "tensor": [[-2.45, -0.02, 0.85], [0.38, -1.76, 0.07], [0.67, -0.26, -1.29]]}, {"site": "Se2", "mean": -2.11, "tensor": [[-2.34, 0.56, -0.53], [0.43, -1.23, -0.5], [-0.51, -0.43, -2.77]]}, {"site": "Se3", "mean": -1.97, "tensor": [[-2.15, 0.69, 0.14], [0.65, -2.0, -0.78], [0.22, -0.86, -1.74]]}]}, "structure": {"cell": {"a": 6.852, "b": 7.673, "c": 11.909, "beta": 124.36}, "sites": [["Sn", "4e", 0.2482, 0.128, 0.2891], ["P", "4e", 0.1224, 0.6062, 0.0673], ["Se", "4e", 0.1048, 0.1881, 0.9412], ["Se", "4e", 0.2912, 0.6985, 0.9646], ["Se", "4e", 0.3783, 0.0065, 0.7669]], "relaxed_in": "r²SCAN+rVV10", "starting_structure": "a measured one from the Crystallography Open Database"}, "ground_state": {"method": "r²SCAN+rVV10", "program": "dft", "energy_above_hull_meV_per_atom": 12, "magnetic_order": "none"}, "notes_on_the_results": {"notes": ["The field's first k-mesh was too coarse, so HSE06's response is from a finer one.", "Where the gap without exact exchange is narrow or closed, as it is here, HSE06's electronic permittivity can be far off."]}, "run_times": {"this_property": ["HSE06 single point (20 atoms, 12 k-points): 22 s on 16 vCPUs (AMD EPYC).", "HSE06 DFPT permittivity and Born charges with their ground state (20 atoms, 12 k-points): 20 min on 32 vCPUs (AMD EPYC).", "r²SCAN DFPT permittivity and Born charges with their ground state (20 atoms, 12 k-points): 2.2 min on 16 vCPUs (AMD EPYC).", "r²SCAN DFPT permittivity and Born charges with their ground state (20 atoms, 36 k-points, further k-points of its own for the field's response): 3.1 min on 16 vCPUs (AMD EPYC).", "HSE06 DFPT permittivity and Born charges with their ground state (20 atoms, 36 k-points, further k-points of its own for the field's response): 8.2 min on 32 vCPUs (AMD EPYC).", "Together these used 16 vCPU-hours."]}}